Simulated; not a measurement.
{"formula": "ThNi4Cd", "space_group": "F-43m", "property": "relaxed structure and formation energy", "method": {"name": "r²SCAN", "program": "our DFT code", "known_error": "On alloys and other crystals with few anions or none in our tests, it missed measured formation enthalpies by 0.05 eV per atom and volumes by 1.5% on average. Its competing phases and elements may have used any of our builds. Put on one zero, their energies agreed within 0.13 meV per atom in nine of ten, but about one magnetic run in fifty ended in another state."}, "notes": ["A learned potential took the relaxation's first steps, and DFT finished it. No distortion of lower symmetry was looked for, except any that an order of spins or orbitals brings, so the crystal may be unstable against one.", "The values with spin–orbit coupling rest on a further run, with no atom moved. All the others leave it out. In our tests on ThN and ThTe, the coupling raised the formation energy by 0.01 eV per atom in our DFT code, but by 0.06 and 0.03 in VASP.", "The hull is built from a list of measured and predicted phases of these elements, in the same method. Most of those were relaxed by a learned potential and then loosely by DFT, which in a few left the potential's cell as it was.", "In our tests the cohesive energies of 22 transition metals missed by 0.4 eV per atom on average, and a compound carries its elements' errors in proportion.", "In our tests the cohesive energies of Th to Cm missed by up to 1 eV per atom.", "The states at the Fermi level are averaged over about 0.1 eV.", "The formation energy is relative to fcc Th, ferromagnetic fcc Ni and hcp Cd.", "Our list of phases has no other structure of this formula, so none was compared.", "Thorium has no stable isotope, so this crystal is radioactive."], "values": {"formation_energy_eV_per_atom": -0.322, "energy_above_hull_meV_per_atom": 6, "cohesive_energy_eV_per_atom": 4.59, "band_gap_eV": 0.0, "states_at_fermi_level_per_eV_per_atom": 0.4, "unenhanced_sommerfeld_coefficient_mJ_per_K2_per_mol_of_atoms": 0.95, "density_g_per_cm3": 10.79, "volume_Å3_per_atom": 14.86, "magnetic_order": "none", "formation_energy_with_spin_orbit_eV_per_atom": -0.332, "band_gap_with_spin_orbit_eV": 0.0, "states_at_fermi_level_with_spin_orbit_per_eV_per_atom": 0.4, "dimensions_of_bonding": 3, "is_polar": false, "nearest_neighbours_Å": {"Ni–Ni": 2.48, "Ni–Cd": 2.94, "Th–Ni": 2.94}, "neighbours": {"Th": "12 Ni at 2.94 Å and 4 Cd at 3.07 Å", "Ni": "6 Ni (3 at 2.48 and 3 at 2.54 Å), 3 Cd at 2.94 Å and 3 Th at 2.94 Å [icosahedron]", "Cd": "12 Ni at 2.94 Å and 4 Th at 3.07 Å"}, "lowest_mixture_of_other_formulas": [{"formula": "ThNi5", "space_group": "P6/mmm", "share_of_atoms": 0.769, "formation_energy_eV_per_atom": -0.363, "structure_is_from": "the Materials Project"}, {"formula": "ThCd11", "space_group": "Pm-3m", "share_of_atoms": 0.154, "formation_energy_eV_per_atom": -0.122, "structure_is_from": "the Materials Project"}, {"formula": "ThNiCd", "space_group": "Cmcm", "share_of_atoms": 0.077, "formation_energy_eV_per_atom": -0.385, "structure_is_from": "OQMD"}], "energy_above_that_mixture_meV_per_atom": 6}, "structure": {"cell": {"a": 7.092}, "sites": [["Th", "4a", 0, 0, 0], ["Ni", "16e", 0.6234, 0.6234, 0.6234], ["Cd", "4c", 0.25, 0.25, 0.25]], "relaxed_in": "r²SCAN", "before_relaxation": {"source": "a calculated one from the Open Quantum Materials Database", "space_group": "F-43m", "cell": {"a": 7.143}, "sites": [["Th", "4a", 0, 0, 0], ["Ni", "16e", 0.6237, 0.6237, 0.6237], ["Cd", "4c", 0.25, 0.25, 0.25]]}}, "notes_on_the_results": {"notes": ["The relaxed crystal is itself among the listed phases, one built by analogy with a form of CeNi₄Cd.", "No lower state came from starting with parallel or opposed spins. The first, coarse run had moments, which died in the relaxation."]}, "run_times": {"relaxation_and_ground_state": ["The learned potential PET-OMat, first guess at the structure, which DFT may not use (6 atoms): 14 s on 4 vCPUs (AMD EPYC).", "Our DFT code, r²SCAN single point, 13 runs: from 9 s (6 atoms, 5×5×5 k-mesh, spin-polarised) to 69 s (12 atoms, 256 k-points, spin-polarised, light settings) on 4 vCPUs (Intel Xeon), summing to 6.2 min.", "Our DFT code, r²SCAN relaxation, 2 runs (6 atoms, 432 k-points, spin-polarised, 4 steps): 24 to 25 s each on 4 vCPUs (Intel Xeon).", "Our DFT code, r²SCAN single point with band energies (6 atoms, 8×8×8 k-mesh, bands at 96 k-points): 20 s on 4 vCPUs (Intel Xeon).", "Our DFT code, r²SCAN single point with density of states (6 atoms, 6×6×6 k-mesh, 12×12×12 k-mesh for the density of states): 12 s on 4 vCPUs (Intel Xeon).", "Our DFT code, r²SCAN+SOC single point with density of states (6 atoms, 6×6×6 k-mesh, 12×12×12 k-mesh for the density of states): 5 s on 16 vCPUs (AMD EPYC).", "Together these used 33 vCPU-minutes."]}}